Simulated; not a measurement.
{"formula": "Na2Mn2VTe6", "space_group": "C2/m", "property": "relaxed structure and formation energy", "method": {"name": "r²SCAN+rVV10", "program": "dft"}, "notes": ["A learned potential took the relaxation's first steps, and DFT finished it. No distortion of lower symmetry was looked for, except any that an order of spins or orbitals brings, so the crystal may be unstable against one.", "The values with spin–orbit coupling rest on a further run, with no atom moved and the spins started along c. All the others leave it out.", "The hull is built from a list of measured and predicted phases of these elements, in the same method. Most of those were relaxed by a learned potential and then loosely by DFT, which in a few left the potential's cell as it was.", "In our tests the cohesive energies of 22 transition metals missed by 0.4 eV per atom on average, and a compound carries its elements' errors in proportion.", "The states at the Fermi level are averaged over about 0.1 eV.", "A label such as Te1 counts that element's sites, in the structure's order.", "Our list of phases has no other structure of this formula, so none was compared.", "r²SCAN+rVV10 can give a metal moments that are too large, or that the real one lacks, and can choose the wrong order."], "values": {"formation_energy_eV_per_atom": -0.636, "energy_above_hull_meV_per_atom": 47, "cohesive_energy_eV_per_atom": 3.29, "band_gap_eV": 0.0, "states_at_fermi_level_per_eV_per_atom": 0.41, "unenhanced_sommerfeld_coefficient_mJ_per_K2_per_mol_of_atoms": 0.97, "density_g_per_cm3": 5.28, "volume_Å3_per_atom": 27.79, "magnetic_order": "ferromagnetic", "kind_of_order_is_decided_in_this_method": true, "net_moment_μB_per_formula_unit": 9.06, "formation_energy_with_spin_orbit_eV_per_atom": -0.636, "band_gap_with_spin_orbit_eV": 0.0, "states_at_fermi_level_with_spin_orbit_per_eV_per_atom": 0.42, "dimensions_of_bonding": 3, "is_polar": false, "nearest_neighbours_Å": {"Mn–Te": 2.75, "V–Te": 2.75, "Na–Te": 3.15}, "neighbours": {"Na": "6 Te (2 at 3.15, 2 at 3.17 and 2 at 3.21 Å) [NaTe₆ octahedron, angles 78 to 103°]", "Mn": "6 Te (2 at 2.75 and 4 at 2.76 Å) [MnTe₆ octahedron]", "V": "6 Te (4 at 2.75 and 2 at 2.79 Å) [VTe₆ octahedron]", "Te1": "2 Mn at 2.76 Å, 1 V at 2.79 Å and 2 Na at 3.17 Å", "Te2": "2 Mn at 2.75 and 2.76 Å, 1 V at 2.75 Å and 2 Na at 3.15 and 3.21 Å"}, "shortest_distances_of_other_pairs_Å": {"Mn–V": 3.96, "Na–Na": 3.97, "Mn–Mn": 3.97}, "lowest_mixture_of_other_formulas": [{"formula": "Na2MnTe2", "space_group": "Ibam", "share_of_atoms": 0.455, "formation_energy_eV_per_atom": -0.93, "structure_is_by_analogy": true}, {"formula": "VTe2", "space_group": "Pa-3", "share_of_atoms": 0.273, "formation_energy_eV_per_atom": -0.547, "structure_is_by_analogy": true}, {"formula": "MnTe2", "space_group": "P-3m1", "share_of_atoms": 0.273, "formation_energy_eV_per_atom": -0.41, "structure_is_by_analogy": true}], "energy_above_that_mixture_meV_per_atom": 47}, "structure": {"cell": {"a": 6.909, "b": 11.896, "c": 7.807, "beta": 107.69}, "sites": [["Na", "4g", 0, 0.1681, 0], ["Mn", "4h", 0, 0.3326, 0.5], ["V", "2c", 0, 0, 0.5], ["Te", "4i", 0.266, 0, 0.293], ["Te", "8j", 0.2373, 0.1663, 0.7053]], "relaxed_in": "r²SCAN+rVV10", "before_relaxation": {"source": "a calculated one from the Alexandria database", "space_group": "C2/m", "cell": {"a": 6.914, "b": 11.894, "c": 8.014, "beta": 107.22}, "sites": [["Na", "4g", 0, 0.1679, 0], ["Mn", "4h", 0, 0.3321, 0.5], ["V", "2c", 0, 0, 0.5], ["Te", "4i", 0.2669, 0, 0.3007], ["Te", "8j", 0.235, 0.1668, 0.6997]]}}, "notes_on_the_results": {"notes": ["Through its 6 Te, Na shares edges with 3 Na, 4 Mn and 2 V, and corners with 4 Mn and 2 V. Through its 6 Te, Mn shares edges with 4 Na, 3 Mn and 3 V, and corners with 4 Na. Through its 6 Te, V shares edges with 4 Na and 6 Mn, and corners with 4 Na.", "The formation energy is relative to bcc Na, antiferromagnetic δ-Mn (lower in r²SCAN+rVV10 than its usual form), bcc V and trigonal Te.", "The MnTe₂ in the mixture lies 5 meV per atom below a measured form, which is in space group Pa-3 (COD 1011352)."], "on_the_method": {"known_error": "On compounds with a large volume per atom in our tests, it missed measured formation enthalpies by 0.06 eV per atom and volumes by 1.7% on average. Its competing phases and elements may have used any of our builds. Put on one zero, their energies agreed within 0.13 meV per atom in nine of ten, but about one magnetic run in fifty ended in another state."}}, "run_times": {"relaxation_and_ground_state": ["The learned potential PET-OMat, first guess at the structure, which DFT may not use (11 atoms): 8 s on 4 vCPUs (Intel Xeon).", "r²SCAN+rVV10 single point (11 atoms, 32 k-points, spin-polarised): 31 s on 4 vCPUs (Intel Xeon).", "r²SCAN+rVV10 single point, 20 runs (spin-polarised): from 10 s (11 atoms, 5×5×5 k-mesh, light settings) to 1.9 min (22 atoms, 72 k-points, light settings) on 16 vCPUs, summing to 11 min.", "r²SCAN+rVV10 relaxation (11 atoms, 180 k-points, spin-polarised, 5 steps): 66 s on 16 vCPUs (Intel Xeon).", "r²SCAN+rVV10 single point with band energies, 2 runs (11 atoms, 294 k-points, spin-polarised): 72 s (bands at 10 k-points) and 2.0 min (bands at 226 k-points) on 16 vCPUs (Intel Xeon).", "r²SCAN+rVV10 single point with density of states (11 atoms, 63 k-points, 504-point k-mesh for the density of states, spin-polarised): 28 s on 16 vCPUs (Intel Xeon).", "r²SCAN+rVV10+SOC single point with density of states (11 atoms, 63 k-points, 504-point k-mesh for the density of states): 86 s on 16 vCPUs (Intel Xeon).", "Together these used 4.6 vCPU-hours."]}}